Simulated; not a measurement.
{"formula": "Mn3FeN4", "space_group": "I-42m", "property": "magnetic ordering temperature, exchange couplings and magnons", "method": {"name": "r²SCAN linear response, with a classical Monte Carlo", "program": "The DFT code and UppASD 6.0.2"}, "notes": ["The spins are turned slightly, with all the electrons free to relax, and the energy is mapped on E = −Σ J e·e over pairs of unit vectors, so a positive J favours parallel spins.", "The Curie–Weiss temperature is much rougher than an ordering temperature, and can have the wrong sign where couplings compete.", "A coupling's neighbours are the number of such pairs that an atom of its first site has, on average.", "An element's sites are numbered as they come in the structure.", "The remaining notes are on the crystal's structure and ground state.", "r²SCAN can give a metal moments that are too large, or that the real one lacks, and can choose the wrong order.", "r²SCAN's large moments on Mn made several metals' volumes over 5% too large in our tests."], "caution": "Some of these results are doubtful; see the notes after them.", "values": {"curie_temperature_K": 1090, "mean_field_temperature_K": 1580, "curie_weiss_temperature_K": -1470, "model_keeps_the_order": true, "magnon_bandwidth_meV": 427, "spin_wave_stiffness_meV_Å2": 495, "exchange_stiffness_pJ_per_m": 16, "mean_spins_with_what_they_induce_μB": {"Mn1": 3.24, "Mn2": 3.55, "Fe": 3.34}, "chief_couplings": [{"pair": "Mn1–Fe", "distance_Å": 3.13, "neighbours": 4, "spins": "opposed", "J_meV": -63.6}, {"pair": "Mn2–Mn2", "distance_Å": 3.13, "neighbours": 4, "spins": "parallel", "J_meV": 6.4}, {"pair": "Mn2–Mn2", "distance_Å": 4.43, "neighbours": 4, "spins": "parallel", "J_meV": -13.0}, {"pair": "Mn2–Mn2", "distance_Å": 4.5, "neighbours": 2, "spins": "parallel", "J_meV": -20.2}, {"pair": "Mn1–Mn2", "distance_Å": 3.16, "neighbours": 8, "spins": "parallel", "J_meV": 19.3}, {"pair": "Mn2–Fe", "distance_Å": 3.16, "neighbours": 4, "spins": "opposed", "J_meV": -58.9}, {"pair": "Mn1–Mn1", "distance_Å": 4.43, "neighbours": 4, "spins": "parallel", "J_meV": -18.9}, {"pair": "Fe–Fe", "distance_Å": 4.43, "neighbours": 4, "spins": "parallel", "J_meV": -14.3}]}, "structure": {"cell": {"a": 4.427, "c": 8.998}, "sites": [["Mn", "2a", 0, 0, 0], ["Mn", "4d", 0, 0.5, 0.25], ["Fe", "2b", 0, 0, 0.5], ["N", "8i", 0.252, 0.252, 0.377]], "relaxed_in": "r²SCAN", "starting_structure": "a calculated one from the Alexandria database"}, "ground_state": {"method": "r²SCAN", "program": "dft", "energy_above_hull_meV_per_atom": 69, "magnetic_order": "ferrimagnetic"}, "notes_on_the_results": {"notes": ["In this calculation it is a metal.", "All of one atom's couplings add up to: Mn1 +251, Mn2 +231, Fe +712 meV. In such a sum each counts as positive where it favours this order. The model fades them out between 12 and 24 Å, and each sum is of the faded ones, though the chief couplings are given whole. In the model, parallel spins lie 370 meV per spin above this order, with the structure held.", "In the model this order is stable against every small turn, so no spiral, canting or other order lies lower.", "Couplings that oppose this order cancel 33% of those that favour it. The Monte Carlo's figure is sensitive to errors in that share. In a ferrimagnet the Curie–Weiss temperature describes only the susceptibility far above the transition, and says little about the transition itself.", "The magnons are from linear spin-wave theory without anisotropy. Their stiffness is the geometric mean of three principal values that run from 410 to 550 meV Å². The higher magnons would be broadened by the electrons' spin flips.", "The response is on a k-mesh of 1,024 points, with a smearing of 0.1 eV.", "A metal's distant couplings converge slowly. In our test on 142 metals of up to 16 atoms, by the force theorem, a k-mesh 1.5 times as fine, with the couplings faded out by 36 Å, changed the mean-field temperature by a median 1%. It changed those stiffnesses and magnon speeds that we would give as values by a median 3%, and one in ten by over 14%, and it reversed the order's stability against small turns in 9 of the metals."]}, "run_times": {"this_property": ["r²SCAN single point (8 atoms, 144 k-points, spin-polarised, light settings): 6 s on 4 vCPUs (AMD EPYC).", "r²SCAN single point with exchange couplings (8 atoms, 1,024 k-points, spin-polarised): 10 min on 4 vCPUs (Intel Xeon).", "UppASD, classical Heisenberg Monte Carlo temperature scan with the model's ground state and spin waves (4 spins and 5,268 couplings per cell, supercells of some thousands of spins): 9.6 min on 4 vCPUs (AMD EPYC).", "Together these used 81 vCPU-minutes."]}}